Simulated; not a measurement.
{"formula": "LaPtSn2", "space_group": "Cmcm", "property": "relaxed structure and formation energy", "method": {"name": "r²SCAN", "program": "our DFT code", "known_error": "On alloys and other crystals with few anions or none in our tests, it missed measured formation enthalpies by 0.05 eV per atom and volumes by 1.5% on average. Its competing phases and elements may have used any of our builds. Put on one zero, their energies agreed within 0.13 meV per atom in nine of ten, but about one magnetic run in fifty ended in another state."}, "notes": ["A learned potential took the relaxation's first steps, and DFT finished it. No distortion of lower symmetry was looked for, except any that an order of spins or orbitals brings, so the crystal may be unstable against one.", "The values with spin–orbit coupling rest on a further run, with no atom moved. All the others leave it out. In our tests on six compounds, our DFT code and VASP differed by 0.01 eV per atom on average in the coupling's effect on the formation energy.", "The hull is built from a list of measured and predicted phases of these elements, in the same method. Most of those were relaxed by a learned potential and then loosely by DFT, which in a few left the potential's cell as it was.", "In our tests the cohesive energies of 22 transition metals missed by 0.4 eV per atom on average, and a compound carries its elements' errors in proportion.", "The states at the Fermi level are averaged over about 0.1 eV.", "A label such as La1 counts that element's sites, in the structure's order.", "The formation energy is relative to double hcp La, fcc Pt and grey Sn.", "r²SCAN puts grey tin, the reference for Sn, about 0.1 eV per atom too far below white tin, the metal (against the real difference in Mehl et al., arXiv:2010.07168). So a metal's formation energy can be about 0.1 eV too high for each Sn atom, as our fit to measured intermetallics also finds, with a wide scatter. That changes its energy above the hull only where elemental Sn is a competing phase."], "values": {"formation_energy_eV_per_atom": -0.947, "energy_above_hull_meV_per_atom": 0, "cohesive_energy_eV_per_atom": 4.98, "band_gap_eV": 0.0, "states_at_fermi_level_per_eV_per_atom": 0.38, "unenhanced_sommerfeld_coefficient_mJ_per_K2_per_mol_of_atoms": 0.9, "density_g_per_cm3": 9.54, "volume_Å3_per_atom": 24.85, "magnetic_order": "none", "formation_energy_with_spin_orbit_eV_per_atom": -0.935, "band_gap_with_spin_orbit_eV": 0.0, "states_at_fermi_level_with_spin_orbit_per_eV_per_atom": 0.37, "dimensions_of_bonding": 3, "is_polar": false, "nearest_neighbours_Å": {"Pt–Sn": 2.67, "La–Sn": 3.27, "La–Pt": 3.45}, "neighbours": {"La1": "4 Pt at 3.54 Å and 10 Sn (4 at 3.59, 2 at 3.64 and 4 at 3.66 Å)", "La2": "9 Sn (8 at 3.27 to 3.29 and 1 at 3.79 Å) and 6 Pt (4 at 3.45 and 2 at 3.58 Å)", "Pt": "5 Sn (2 at 2.67, 2 at 2.69 and 1 at 2.84 Å) and 5 La (2 at 3.45, 2 at 3.54 and 1 at 3.58 Å)", "Sn1": "2 Pt at 2.69 Å, 5 Sn (1 at 2.81 and 4 at 3.45 Å) and 5 La (4 at 3.66 and 1 at 3.79 Å)", "Sn2": "2 Pt at 2.69 Å, 1 Sn at 2.81 Å and 6 La (2 at 3.28 and 4 at 3.59 Å)", "Sn3": "3 Pt (2 at 2.67 and 1 at 2.84 Å), 5 Sn (1 at 3.00, 2 at 3.45 and 2 at 3.47 Å) and 4 La (1 at 3.27, 2 at 3.29 and 1 at 3.64 Å)"}, "lowest_mixture_of_other_formulas": [{"formula": "La3Pt4Sn6", "space_group": "P2_1/m", "share_of_atoms": 0.65, "formation_energy_eV_per_atom": -0.992, "structure_is_by_analogy": true}, {"formula": "La2PtSn4", "space_group": "Pnma", "share_of_atoms": 0.35, "formation_energy_eV_per_atom": -0.857, "structure_is_by_analogy": true}], "energy_above_that_mixture_meV_per_atom": -2}, "structure": {"cell": {"a": 4.688, "b": 17.806, "c": 9.528}, "sites": [["La", "4a", 0, 0, 0], ["La", "4c", 0, 0.2031, 0.25], ["Pt", "8f", 0, 0.3509, 0.5045], ["Sn", "4c", 0, 0.4161, 0.25], ["Sn", "4c", 0, 0.5741, 0.25], ["Sn", "8f", 0, 0.1982, 0.5927]], "relaxed_in": "r²SCAN", "before_relaxation": {"source": "a calculated one from the Alexandria database", "space_group": "Cmcm", "cell": {"a": 4.71, "b": 17.832, "c": 9.6}, "sites": [["La", "4a", 0, 0, 0], ["La", "4c", 0, 0.2023, 0.25], ["Pt", "8f", 0, 0.3514, 0.5061], ["Sn", "4c", 0, 0.4147, 0.25], ["Sn", "4c", 0, 0.5731, 0.25], ["Sn", "8f", 0, 0.1979, 0.5927]]}}, "notes_on_the_results": {"notes": ["Another structure of this formula, one from Alexandria in space group Immm, lies 3 meV per atom below the crystal, which counts as a tie, and has nearly the same volume.", "No lower state came from starting with parallel or opposed spins."]}, "run_times": {"relaxation_and_ground_state": ["The learned potential PET-MAD, first guess at the structure, which DFT may not use (16 atoms): 16 s on 4 vCPUs (AMD EPYC).", "Our DFT code, r²SCAN single point, 2 runs (16 atoms): 26 s (80 k-points, light settings) and 39 s (24 k-points, spin-polarised) on 4 vCPUs (Intel Xeon).", "Our DFT code, r²SCAN single point, 9 runs: from 8 s (16 atoms, 80 k-points, spin-polarised, light settings) to 35 s (32 atoms, 40 k-points, spin-polarised, light settings) on 16 vCPUs, summing to 2.8 min.", "Our DFT code, r²SCAN relaxation (16 atoms, 120 k-points, 6 steps): 18 s on 16 vCPUs (AMD EPYC).", "Our DFT code, r²SCAN single point with band energies (16 atoms, 108 k-points, bands at 142 k-points): 23 s on 16 vCPUs (AMD EPYC).", "Our DFT code, r²SCAN single point with density of states (16 atoms, 48 k-points, 384-point k-mesh for the density of states): 11 s on 16 vCPUs (AMD EPYC).", "Our DFT code, r²SCAN+SOC single point with density of states (16 atoms, 48 k-points, 384-point k-mesh for the density of states): 78 s on 16 vCPUs (AMD EPYC).", "Together these used 84 vCPU-minutes."]}}